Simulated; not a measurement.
{"formula": "V5O4(BO3)2", "space_group": "P2_12_12", "property": "relaxed structure and formation energy", "method": {"name": "r²SCAN+U (U = 1 eV on V)", "program": "dft", "known_error": "On oxides and halides with a U in our tests, it missed measured formation enthalpies by 0.03 eV per atom and volumes by 1% on average. Its competing phases and elements may have used any of our builds. Put on one zero, their energies agreed within 0.13 meV per atom in nine of ten, but about one magnetic run in fifty ended in another state."}, "notes": ["A learned potential took the relaxation's first steps, and DFT finished it. No distortion of lower symmetry was looked for, except any that an order of spins or orbitals brings, so the crystal may be unstable against one.", "The hull is built from a list of measured and predicted phases of these elements, in the same method. Most of those were relaxed by a learned potential and then loosely by DFT, which in a few left the potential's cell as it was.", "The energies of the metals with a U, and of O₂, F₂ and Cl₂, each have a shift that is fitted to measured formation enthalpies.", "A label such as V1 counts that element's sites, in the structure's order.", "The formation energy is relative to V's fitted energy, α-rhombohedral B and O₂'s fitted energy.", "Its gap is called direct or indirect in the zone of the magnetic cell, which is twice as large as the crystal's primitive cell and folds its bands.", "In our tests on oxides, the gap in r²SCAN with a U missed measured ones by 0.5 eV on average, and was about as often too wide as too narrow.", "r²SCAN+U can choose the wrong magnetic order, or give one to a crystal that really has none.", "With a U, an order of the d orbitals can distort a crystal far more than it really does."], "caution": "Some of these results are doubtful; see the notes after them.", "values": {"formation_energy_eV_per_atom": -2.521, "energy_above_hull_meV_per_atom": 39, "band_gap_eV": 0.59, "gap_is_direct": false, "least_direct_gap_eV": 0.62, "density_g_per_cm3": 4.19, "volume_Å3_per_atom": 10.18, "magnetic_order": "antiferromagnetic", "kind_of_order_is_decided_in_this_method": true, "net_moment_μB_per_formula_unit": 0.0, "dimensions_of_bonding": 3, "is_polar": false, "nearest_neighbours_Å": {"B–O": 1.37, "V–O": 1.92}, "neighbours": {"V1": "6 O (2 at 2.08, 2 at 2.13 and 2 at 2.15 Å) [VO₆ octahedron, angles 81 to 99°]", "V2 and V3": "6 O at 1.92 to 2.14 Å [VO₆ octahedron, uneven bonds, angles 79 to 104°]", "B": "3 O (2 at 1.37 and 1 at 1.39 Å)", "O1": "4 V at 1.96 to 2.12 Å", "O2": "3 V (1 at 1.92 and 2 at 1.94 Å)", "O3 and O5": "1 B at 1.37 to 1.39 Å and 3 V at 2.10 to 2.15 Å", "O4": "1 B at 1.37 Å and 2 V at 1.97 and 2.07 Å"}, "shortest_distances_of_other_pairs_Å": {"V–V": 3.04}, "lowest_mixture_of_other_formulas": [{"formula": "V3BO6", "space_group": "P2_12_12_1", "share_of_atoms": 0.588, "formation_energy_eV_per_atom": -2.581, "structure_is_from": "the Materials Project"}, {"formula": "V3O2(BO3)", "space_group": "Pbam", "share_of_atoms": 0.265, "formation_energy_eV_per_atom": -2.472, "structure_is_from": "the Materials Project"}, {"formula": "VBO3", "space_group": "R-3c", "share_of_atoms": 0.147, "formation_energy_eV_per_atom": -2.639, "structure_is_from": "the Materials Project"}], "energy_above_that_mixture_meV_per_atom": 39}, "structure": {"cell": {"a": 9.298, "b": 12.236, "c": 3.042}, "sites": [["V", "2a", 0, 0, 0.0226], ["V", "4c", 0.0137, 0.2906, 0.0159], ["V", "4c", 0.2455, 0.6109, 0.5047], ["B", "4c", 0.2159, 0.8569, 0.514], ["O", "4c", 0.1092, 0.1482, 0.9817], ["O", "4c", 0.1215, 0.589, 0.0092], ["O", "4c", 0.1317, 0.7633, 0.5172], ["O", "4c", 0.1377, 0.3455, 0.4938], ["O", "4c", 0.1527, 0.9577, 0.5175]], "relaxed_in": "r²SCAN+U (U = 1 eV on V)", "before_relaxation": {"source": "a calculated one from the Materials Project", "space_group": "Pbam", "cell": {"a": 9.442, "b": 12.404, "c": 3.123}, "sites": [["V", "2a", 0, 0, 0], ["V", "4g", 0.0159, 0.2912, 0], ["V", "4h", 0.2454, 0.6111, 0.5], ["B", "4h", 0.2146, 0.8562, 0.5], ["O", "4g", 0.1128, 0.1483, 0], ["O", "4g", 0.1208, 0.5912, 0], ["O", "4h", 0.1304, 0.7635, 0.5], ["O", "4h", 0.1397, 0.345, 0.5], ["O", "4h", 0.1518, 0.957, 0.5]]}}, "notes_on_the_results": {"notes": ["The crystal's relaxation began in space group Pbam with 34 atoms in the primitive cell, and didn't keep that symmetry.", "Through its 6 O, V1 shares edges with 6 V, and corners with 2 V (V–O–V 123°) and 4 B. Through its 6 O, V2 shares edges with 4 V, and corners with 3 V (V–O–V 116 to 123°) and 4 B. Through its 6 O, V3 shares edges with 6 V, and corners with 2 V (V–O–V 116 to 122°) and 2 B. Through its 3 O, B shares corners with 8 V.", "No other structure of this formula was found to lie lower.", "Against the structure on which the magnetic orders were first compared, the lowest one's relaxation shifts atoms by up to 0.08 Å.", "Occupations of the d shells' natural orbitals, out of 1 for each spin, with U = 1 eV on V: V1, majority 0.97, 0.96, 0.95, 0.17, 0.14 and minority 0.14, 0.12, 0.05 × 2, 0.04; V2, majority 0.99, 0.98, 0.28, 0.19, 0.18 and minority 0.23, 0.17, 0.11, 0.08, 0.05; V3, majority 0.99, 0.98, 0.30, 0.20, 0.15 and minority 0.23, 0.18, 0.11, 0.08, 0.06.", "The electrons with a U may settle in several states, and this is the lowest that a search found in this cell. The orbitals with a U have less symmetry than the starting structure, and the atoms were free to follow."]}, "run_times": {"relaxation_and_ground_state": ["The learned potential PET-OMat, first guess at the structure, which DFT may not use (34 atoms): 10 s on 4 vCPUs (AMD EPYC).", "r²SCAN+U single point, 4 runs (34 atoms, spin-polarised): from 36 s (24 k-points) to 62 s (28 k-points) on 4 vCPUs (AMD EPYC), summing to 3.4 min.", "r²SCAN+U single point, 81 runs: from 11 s (34 atoms, 84 k-points, light settings) to 1.8 min (68 atoms, 80 k-points, spin-polarised) on 16 vCPUs (AMD EPYC), summing to 49 min.", "r²SCAN+U search for the lowest filling of the orbitals, 3 runs (spin-polarised, light settings): from 2.2 min (68 atoms, 4 k-points) to 5.2 min (34 atoms, 10 k-points) on 4 vCPUs (AMD EPYC), summing to 12 min.", "r²SCAN+U relaxation, 10 runs (spin-polarised): from 55 s (34 atoms, 108 k-points, 7 steps) to 2.5 min (68 atoms, 36 k-points, 10 steps) on 16 vCPUs (AMD EPYC), summing to 18 min.", "r²SCAN+U single point with band energies, 2 runs (68 atoms, 80 k-points, spin-polarised): 97 s (bands at 16 k-points) and 3.0 min (bands at 68 k-points) on 16 vCPUs (AMD EPYC).", "Together these used 20 vCPU-hours."]}}